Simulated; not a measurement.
{"formula": "Zn2Mo3O8", "space_group": "P6_3mc", "property": "relaxed structure and ground state", "method": {"name": "r²SCAN+D4", "program": "dft", "in_general": "The crystal is relaxed with density functional theory in a plane-wave PAW code, using r²SCAN+D4, with spin. That is r²SCAN, a meta-GGA functional, with the D4 correction for dispersion forces. DFT starts from a learned potential's guess (PET-MAD or PET-OMat) where that lies near the starting structure, and from the starting structure too where the guess goes far. A few collinear magnetic orders are tried wherever a moment survives, and the relaxation keeps the starting symmetry unless such an order lowers it. All this is at 0 K, for perfectly ordered crystals, without zero-point energy, spin–orbit coupling or a Hubbard U. D4 adds an attraction between pairs of atoms, whose strength goes by their elements, their numbers of neighbours and their estimated charges, and a term for triples. For many elements the pairs' strength can change abruptly with the number of neighbours, which put steps of up to 40 meV per atom in the energies of their measured crystals as we scaled the cells. Such steps turned up with Be, Na, Mg, K, Ca, Cr, Mn, Fe, Co, Ni, Rb, Sr, Tc, Ru, Pd, In, Sn, Cs, Ba, Eu, Re, Os, Tl and Pb, though seldom with some of them. Smaller ones, of up to about 7 meV per atom, also turned up with some of the other elements, most often Mo and W."}, "structure": {"cell": {"a": 5.751, "c": 9.887}, "sites": [["Zn", "2b", "1/3", "2/3", 0], ["Zn", "2b", "1/3", "2/3", 0.4325], ["Mo", "6c", 0.1454, 0.8546, 0.6987], ["O", "2a", 0, 0, 0.0562], ["O", "2b", "1/3", "2/3", 0.8044], ["O", "6c", 0.1665, 0.8335, 0.3162], ["O", "6c", 0.4885, 0.5115, 0.5836]], "relaxed_in": "r²SCAN+D4", "starting_structure": "a measured one from the Crystallography Open Database", "before_relaxation": {"space_group": "P6_3mc", "cell": {"a": 5.784, "c": 9.9}, "sites": [["Zn", "2b", "1/3", "2/3", 0], ["Zn", "2b", "1/3", "2/3", 0.4353], ["Mo", "6c", 0.146, 0.854, 0.6986], ["O", "2a", 0, 0, 0.0567], ["O", "2b", "1/3", "2/3", 0.8034], ["O", "6c", 0.1672, 0.8328, 0.3152], ["O", "6c", 0.4884, 0.5116, 0.5823]]}}, "values": {"volume_Å3_per_atom": 10.89, "density_g_per_cm3": 6.41, "formation_energy_eV_per_atom": -2.035, "band_gap_eV": 1.92, "least_direct_gap_eV": 1.93, "magnetic_order": "none"}, "measured": ["Measured at an unlisted temperature: a = 5.784 Å and c = 9.900 Å (Abe et al., Journal of Solid State Chemistry, 2009; COD 1563740). The relaxed volume is 1.3% smaller. In the measured cell, the relaxed fractional coordinates put every atom within 0.04 Å of its measured place."], "notes_on_the_results": {"notes": ["Relaxed Zn₂Mo₃O₈: space group P6_3mc, 26 atoms in the primitive cell, 10.89 Å³ per atom, 6.41 g/cm³", "Neighbours: Zn1 has 4 O (1 at 1.93 and 3 at 1.96 Å) [ZnO₄ tetrahedron, angles 103 to 115°]. Zn2 has 6 O (3 at 2.02 and 3 at 2.15 Å) [ZnO₆ octahedron, angles 77 to 96°]. Mo has 6 O at 1.95 to 2.14 Å and 2 Mo at 2.51 Å [MoO₆ octahedron, uneven bonds, angles 79 to 101°]. O1 has 3 Mo at 2.02 Å. O2 has 1 Zn at 1.93 Å and 3 Mo at 2.14 Å. O3 has 2 Mo at 1.95 Å and 1 Zn at 2.02 Å. O4 has 2 Zn at 1.96 and 2.15 Å and 2 Mo at 2.07 Å. The shortest Zn–Mo distance is 3.23 Å and Zn–Zn 3.39 Å.", "Formation energy: −2.035 eV per atom, from hcp Zn (space group P6_3/mmc), bcc Mo (space group Im-3m) and O₂ molecules.", "Magnetism: no moments survive from a start with parallel spins.", "Band gap (r²SCAN+D4): 1.92 eV, indirect, from a point near k = (0.43, 0.14, 0) to M. At their nearest, the two edges' k-points lie 0.16 Å⁻¹ apart. The least direct gap is 1.93 eV, at M. Here k is in the reciprocal axes of the conventional cell."]}, "run_times": {"this_calculation": ["The learned potential PET-MAD, first guess at the structure, which DFT may not use (26 atoms): 13 s on 4 vCPUs (AMD EPYC).", "r²SCAN+D4 single point, 2 runs (26 atoms): 24 s (196 k-points) and 30 s (48 k-points, spin-polarised) on 4 vCPUs (AMD EPYC).", "r²SCAN+D4 relaxation (26 atoms, 48 k-points, 7 steps): 19 s on 16 vCPUs (Intel Xeon).", "r²SCAN+D4 single point with band energies (26 atoms, 48 k-points, bands at 50 k-points): 20 s on 16 vCPUs (Intel Xeon).", "r²SCAN+D4 single point with band energies (26 atoms, 48 k-points, bands at 24 k-points): 29 s on 4 vCPUs (AMD EPYC).", "Together these used 17 vCPU-minutes."]}}